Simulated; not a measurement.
{"formula": "Cs2NaIrH6", "space_group": "P-3m1", "property": "refractive index and optical absorption", "method": {"name": "r²SCAN by independent particles, moved to HSE06's gap, without excitons, local fields, phonons or spin–orbit coupling", "program": "our DFT code", "known_error": "In our tests on 54 crystals with direct gaps over 1.2 eV, it missed the refractive index measured below the gap by 3% on average, while Abbe numbers were about a quarter too high, and absorption near the edge was often only half the measured."}, "notes": ["If p, d or f levels of Ir form a band edge, spin–orbit coupling mixes them, which can brighten a weak or forbidden transition, though not one that parity forbids.", "If this gap lies between the filled and the empty d levels of Ir, excitations within that shell can absorb light far below it.", "The onsets share the error of HSE06's gap. In our tests on nine compounds of Pd, Pt or Ir without moments, none an oxide, fluoride or chloride, HSE06 missed the measured gap by 0.3 eV on average, either way.", "The remaining notes are on the crystal's structure and ground state.", "The gap in r²SCAN is typically 20 to 30% too narrow, by our tests.", "With spin–orbit coupling a gap in r²SCAN is usually too narrow, so it needn't be nearer the real one than the gap without."], "caution": "Some of these results are doubtful; see the notes after them.", "values": {"refractive_index_at_long_wavelengths": 1.74, "electronic_permittivity": 3.03, "refractive_index_at_589_nm": 1.78, "refractive_index_at_589_nm_by_polarisation": {"across c": 1.79, "along c": 1.77}, "birefringence_at_long_wavelengths": 0.014, "birefringence_at_589_nm": 0.015, "abbe_number": 25, "onset_of_direct_absorption_at_1_per_μm_eV": 4.42, "onset_above_band_gap_eV": 0.54, "onset_of_direct_absorption_at_10_per_μm_eV": 5.27, "direct_absorption_at_589_nm_per_μm": 0, "efficiency_of_an_ideal_solar_cell_0.5_μm_thick_by_direct_absorption_percent": 0.0}, "structure": {"cell": {"a": 6.338, "c": 5.601}, "sites": [["Cs", "2d", "1/3", "2/3", 0.2954], ["Na", "1a", 0, 0, 0], ["Ir", "1b", 0, 0, 0.5], ["H", "6i", 0.1269, 0.8731, 0.6694]], "relaxed_in": "r²SCAN", "starting_structure": "a guess, made by putting other elements into another crystal's structure, and relaxing or resizing it with learned potentials"}, "ground_state": {"method": "r²SCAN", "program": "our DFT code", "energy_above_hull_meV_per_atom": 0, "magnetic_order": "none"}, "repeats": [{"of": "an absorption spectrum", "report": ["Optical spectrum by independent particles, in VASP with r²SCAN, on the structure that r²SCAN relaxed in our DFT code, without excitons, local fields, phonons or spin–orbit coupling. It takes from our DFT code what the highest bands add to ε₁. VASP's own direct gap at our DFT code's k-point is 3.01 eV, against 3.02 in our DFT code. VASP's spectrum is moved to the first run's gaps in HSE06, which weren't repeated here.", "It gives: Kane energy of the transition across the least direct gap, 0.00 eV; photon energy at which absorption reaches 1 per μm, 4.42 eV; height of the onset of absorption above the band gap, 0.54 eV; absorption coefficient at 589 nm, 0.00 per μm; spread of the onset of absorption between polarisations, 0.01 eV; refractive index at 589 nm, 1.79; birefringence at 589 nm, 0.017; electronic permittivity by independent particles, 3.05; Abbe number, 25.2; long-wave birefringence by independent particles, 0.016; limiting solar efficiency of a film 500 nm thick, 0.0%."]}], "notes_on_the_results": {"notes": ["Every transition is moved up by 0.86 eV, which makes the least direct gap 3.88 eV, as in HSE06. That is also its band gap.", "The transition across r²SCAN's least direct gap, at Γ, is forbidden or nearly so: its Kane energy 2|p|²/m is under 0.01 eV. The first transition at that point whose mean Kane energy is 1 eV or more lies 1.40 eV higher.", "Direct absorption that is under 1 per μm, but can still matter in a thick piece, begins at the least direct gap of 3.88 eV.", "The polarisations' onsets lie close together: their spread, from where one reaches 1 per μm to where all do, is 0.01 eV.", "Up to 11 eV, the mean ε₂, smoothed by 0.1 eV, has peaks of 0.28 at 4.6 eV, 5.3 at 5.9 eV and 3.0 at 10.4 eV.", "Spin–orbit coupling, which is left out, narrows the least direct gap by 0.35 eV, and may move the onsets by as much."]}, "run_times": {"this_property": ["Our DFT code, HSE06 single point with band energies (10 atoms, 36 k-points, bands at 2 k-points): 8 s on 16 vCPUs (Intel Xeon).", "Our DFT code, r²SCAN single point with independent-particle optics (10 atoms, 5×5×5 k-mesh, 69 bands, k·p interpolation between the k-points): 22 s on 4 vCPUs (AMD EPYC).", "Our DFT code, r²SCAN single point with independent-particle optics (10 atoms, 5×5×5 k-mesh, 1 k-point for the optics, 24 empty bands): 8 s on 4 vCPUs (AMD EPYC).", "Together these used 4.1 vCPU-minutes."]}}